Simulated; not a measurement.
{"material": "amorphous TiO₂", "defect": "interstitial Ti", "method": "These results are calculated by density functional theory, in the hybrid HSE06 unless a key names another functional. The film is modelled by 6 periodic cells, with no surface, which were chosen from 8 for a low energy and a wide gap. First the learned potential PET-MAD-S 1.6 quenched them from the melt at about 50 K/ps, with springs to keep hot anions from pairing. r²SCAN then aged each by keeping whichever of over 100 local disturbances lowered it, and r²SCAN+rVV10 relaxed it to zero stress. Plain r²SCAN then relaxed its atoms once more. Each site is a random hollow of a cell. The film only relaxes about the defect, and isn't melted or annealed with it. The search can move the defect by a bond or more, and to another place at each charge. Our plane-wave PAW DFT code relaxed each charge at fixed volume and spin, first in r²SCAN (500 eV) from distorted starts and from the neighbouring charges' structures, and then in HSE06 (450 eV) from the best of those, at Γ. Spin–orbit coupling and zero-point motion are left out. Charged cells have Kumagai and Oba's correction, and vertical levels that of Gake et al., both in our own code, with the film's dielectric constants from perturbation theory in r²SCAN, at Γ in one to three of its cells.", "known_error": "In our tests, mostly on vacancies, H and main-group guests in oxides and nitrides, a site's thermodynamic level in HSE06 moved by 0.05 eV in VASP at the same structures (root mean square), by 0.2 in a cell four times as large, and by 0.2 with 60% more starts, which moved a mean of six sites by 0.1. Most hardly moved, and a few by 1 eV or more. Those starts moved HSE06's vertical levels by 0.4 eV, and formation energies in both HSE06 and r²SCAN by 0.2, apart from two sites in Si₃N₄. Where we compared them, HSE06's gaps of such cells lay from about 1.5 eV under measured ones (SiO₂ and AlN) to about 1 over (Nb₂O₅), so whether a level near an edge is in a real film's gap isn't settled.", "check_against_measurements": "In HSE06, eleven vertical levels in amorphous oxides were 0.9 eV from measured absorption, photoemission and detrapping energies (root mean square), which misses our bar of 0.6, though an absorption also has the attraction that these leave out. The error in a change was 1.2 eV, against 2.1 for predicting none. HSE06's thermodynamic levels in two silicate glasses failed against redox potentials in melts: under 80% of pairs were in order, and changes were worse than predicting none. A melt compensates each charge and these cells don't, and the errors follow the defect's charge, by about 1 eV for each unit.", "definitions": "A level is the Fermi level at which two relaxed charges are equal in energy, whatever barrier lies between them. A vertical level keeps the atoms of its first charge, and has no attraction between electron and hole. Each method's edges are its own highest filled and lowest empty levels of the same cell with nothing added. They can be tail states, and they and the film's own traps can lie on the miscoordinated atoms that a fast quench leaves. U is the level at which a charge gains an electron less that at which it loses one. It is given only at sites where every carrier is on or beside the defect, so its mean needn't be the difference of the mean levels. A carrier counts as spread if under about half of it lies in a sphere of 15 atoms' volume. So small a cell can't hold a shallow, hydrogen-like state. A state with no unpaired electron is spin-restricted. Each method has its own state of each charge, which is the lowest that it found, except that one with a spread carrier has to be 0.7 eV lower to count, and one with a carrier trapped elsewhere 0.5 eV. Charges that weren't tried can be lower, as the film itself can trap further carriers. A bond is any contact within 0.45 Å of the covalent radii's sum that no third atom bridges at over 80°. Formation energies have the Fermi level at the method's own valence edge, and exchange atoms with ω-Ti. They leave out what the glass itself gained, where undoing the defect shows a gain. An atom's spin or share is that in its Voronoi cell.", "charges_tried": ["+4", "+3", "+2", "+1", "0"], "site": "6 of 6", "place_angstrom": [8.76, 8.0, 1.81], "the_host_cells_atoms_by_number_of_bonds_in_r2scan": {"O": {"2": 15, "3": 45, "4": 12}, "Ti": {"5": 8, "6": 23, "7": 5}}, "structure_before_relaxing_made_from_the_r2scan_host": {"lattice_angstrom": [[10.582, -0.169, -0.152], [-0.168, 10.951, 0.12], [-0.153, 0.122, 10.548]], "positions_angstrom": {"O1": [-0.01, 3.15, 8.22], "O2": [9.37, 5.27, 8.88], "O3": [4.66, -0.02, 1.69], "O4": [3.52, 3.83, 6.7], "O5": [1.16, 2.45, 2.52], "O6": [7.96, 3.39, 7.78], "O7": [9.93, 7.89, 6.51], "O8": [0.43, 7.26, 8.75], "O9": [1.83, 9.92, 9.15], "O10": [1.32, 9.81, 6.56], "O11": [4.61, 10.17, 10.16], "O12": [5.74, 5.97, 4.16], "O13": [5.62, 3.78, 8.56], "O14": [8.03, 3.57, 0.27], "O15": [0.67, 0.61, 4.63], "O16": [9.16, 1.46, 3.09], "O17": [7.42, 1.65, 5.21], "O18": [1.47, 5.74, 0.22], "O19": [4.72, 2.76, 0.78], "O20": [10.18, -0.33, 0.87], "O21": [1.76, 2.77, 5.14], "O22": [5.36, 8.09, 8.54], "O23": [0.26, 4.29, 3.61], "O24": [9.64, 9.71, 8.53], "O25": [5.68, 10.99, 4.35], "O26": [4.63, 3.5, 3.89], "O27": [6.1, 4.71, 1.46], "O28": [6.47, 1.17, 0.17], "O29": [2.71, 4.11, 1.88], "O30": [10.23, 8.82, 3.35], "O31": [8.55, 1.42, 9.38], "O32": [7.33, 10.29, 2.22], "O33": [3.77, 10.02, 7.43], "O34": [6.11, 7.77, 0.71], "O35": [7.59, 6.44, 2.45], "O36": [2.42, 8.8, 2.45], "O37": [0.41, 1.0, 9.59], "O38": [1.6, 11.02, 2.26], "O39": [7.51, 7.66, 5.13], "O40": [1.88, 4.78, 8.23], "O41": [8.64, 7.13, 0.03], "O42": [3.81, 5.35, 9.89], "O43": [2.73, 7.62, 7.74], "O44": [9.64, 6.5, 4.27], "O45": [8.19, 5.31, 6.35], "O46": [0.36, 5.3, 6.32], "O47": [4.0, 1.53, 8.75], "O48": [7.36, 9.68, 10.12], "O49": [9.75, 5.23, 1.09], "O50": [1.84, 1.57, 7.21], "O51": [6.51, 9.68, 6.74], "O52": [2.88, 5.04, 4.55], "O53": [3.11, 10.13, 4.9], "O54": [6.7, 5.86, 9.69], "O55": [5.56, 5.92, 6.8], "O56": [6.58, 1.99, 2.82], "O57": [8.51, 10.13, 4.84], "O58": [3.34, 1.38, 3.77], "O59": [4.65, 8.32, 5.73], "O60": [1.79, 7.45, 5.09], "O61": [7.66, 7.31, 7.89], "O62": [5.93, 3.48, 5.94], "O63": [0.57, 8.12, 0.8], "O64": [5.29, 8.68, 2.81], "O65": [2.96, 7.82, 10.3], "O66": [0.15, 3.09, 0.41], "O67": [2.66, 1.29, 0.13], "O68": [7.97, 4.11, 4.16], "O69": [9.87, 2.75, 5.64], "O70": [4.68, 1.25, 6.09], "O71": [1.31, 6.26, 2.64], "O72": [4.0, 6.35, 1.9], "Ti73": [6.78, 5.05, 8.0], "Ti74": [7.83, 5.43, 0.76], "Ti75": [2.17, 0.76, 5.47], "Ti76": [6.95, 7.91, 9.56], "Ti77": [10.16, 6.58, 10.28], "Ti78": [2.37, 7.3, 1.41], "Ti79": [5.65, 1.98, 4.56], "Ti80": [6.58, 2.72, 1.18], "Ti81": [0.74, 4.36, 1.75], "Ti82": [4.63, 4.91, 5.28], "Ti83": [11.09, 9.3, 1.92], "Ti84": [7.84, 5.87, 4.22], "Ti85": [0.95, 1.36, 0.87], "Ti86": [4.27, 4.63, 0.94], "Ti87": [-0.04, 2.32, 4.13], "Ti88": [3.79, 9.01, 8.99], "Ti89": [0.86, 6.01, 4.39], "Ti90": [5.02, 10.27, 5.98], "Ti91": [7.78, 0.33, 3.63], "Ti92": [4.69, 2.73, 7.41], "Ti93": [8.13, 3.26, 5.85], "Ti94": [9.2, 3.14, 9.23], "Ti95": [3.24, 10.59, 3.04], "Ti96": [9.7, 6.07, 7.18], "Ti97": [6.29, 7.83, 6.63], "Ti98": [2.78, 3.29, 3.62], "Ti99": [9.21, 8.47, 4.88], "Ti100": [4.68, 1.02, -0.04], "Ti101": [2.35, 6.23, 9.11], "Ti102": [1.21, 3.59, 6.98], "Ti103": [0.48, 9.05, 8.02], "Ti104": [9.09, -0.21, 9.76], "Ti105": [2.06, 0.79, 8.9], "Ti106": [2.75, 8.54, 6.1], "Ti107": [5.65, 6.99, 2.47], "Ti108": [5.99, 9.63, 1.24], "Ti109": [8.76, 8.0, 1.81]}}, "gap_in_hse06_ev": 4.19, "gap_in_r2scan_ev": 2.93, "levels": [{"charges": "+4/+3", "above_valence_edge_in_hse06_ev": 2.87, "below_conduction_edge_in_hse06_ev": 1.31, "above_valence_edge_in_r2scan_ev": 2.14}, {"charges": "+3/+2", "above_valence_edge_in_hse06_ev": 3.66, "below_conduction_edge_in_hse06_ev": 0.53, "above_valence_edge_in_r2scan_ev": 2.68}, {"charges": "+2/+1", "above_valence_edge_in_hse06_ev": 3.02, "below_conduction_edge_in_hse06_ev": 1.17, "above_valence_edge_in_r2scan_ev": 2.89, "notes_on_hse06": ["Here a carrier lies mainly on the film's atoms beyond the defect's first neighbours at charge +1, in a trap that the film has anyway or that the defect made, or the defect has moved."]}, {"charges": "+1/0", "above_valence_edge_in_hse06_ev": 3.45, "below_conduction_edge_in_hse06_ev": 0.74, "above_valence_edge_in_r2scan_ev": 2.76, "notes_on_hse06": ["Here a carrier lies mainly on the film's atoms beyond the defect's first neighbours at charge +1 and 0, in a trap that the film has anyway or that the defect made, or the defect has moved."]}, {"charges": "+3/+1", "above_valence_edge_in_hse06_ev": 3.34, "below_conduction_edge_in_hse06_ev": 0.85, "above_valence_edge_in_r2scan_ev": 2.79, "notes_on_hse06": ["Here a carrier lies mainly on the film's atoms beyond the defect's first neighbours at charge +1, in a trap that the film has anyway or that the defect made, or the defect has moved."]}], "vertical_levels": [{"from_charge": "+3", "to_charge": "+4", "above_valence_edge_in_hse06_ev": 1.82, "below_conduction_edge_in_hse06_ev": 2.37}, {"from_charge": "+2", "to_charge": "+3", "above_valence_edge_in_hse06_ev": 2.86, "below_conduction_edge_in_hse06_ev": 1.32}], "u_by_charge_in_hse06_ev": {"+3": 0.79}, "states_in_hse06": [{"charge": "+4", "unpaired_electrons": 0, "lowest_of_the_charges_tried_at_fermi_levels": "below 2.87 eV", "formation_energy_in_r2scan_ev": -12.68, "correction_included_in_hse06_ev": 1.63, "bonds_of_the_added_Ti": "O at 1.84, O at 1.95, O at 1.96, O at 2.00, O at 2.01, O at 2.20, O at 2.50 Å", "Ti_atoms_that_moved_over_1.2_angstrom_and_may_have_moved_the_defect": 1, "unpaired_electrons_tried_in_either_method": [0], "starts": {"HSE06": 1, "r²SCAN": 7}, "largest_force_ev_per_angstrom": 0.037, "relaxed_positions_of_atoms_that_moved_over_0.15_angstrom": {"O30": [9.9, 8.63, 3.05], "O35": [7.78, 6.42, 2.48], "O61": [7.73, 7.44, 7.92], "O63": [0.36, 7.99, 0.97], "O71": [1.05, 6.35, 2.7], "Ti73": [6.67, 4.91, 7.97], "Ti74": [7.71, 5.34, 0.65], "Ti77": [10.16, 6.45, 10.07], "Ti84": [7.7, 5.78, 4.35], "Ti89": [1.21, 5.87, 4.56], "Ti109": [9.74, 6.81, 2.35]}}, {"charge": "+3", "unpaired_electrons": 1, "carriers": "on or beside the defect", "lowest_of_the_charges_tried_at_fermi_levels": "above 2.87 eV and below 3.34 eV", "formation_energy_in_r2scan_ev": -10.54, "correction_included_in_hse06_ev": 1.08, "bonds_of_the_added_Ti": "O at 2.00, O at 2.04, O at 2.06, O at 2.06, O at 2.12, O at 2.16, O at 2.21 Å", "Ti_atoms_that_moved_over_1.2_angstrom_and_may_have_moved_the_defect": 1, "atoms_with_most_spin": [{"atom": "Ti109", "spin": 0.74}], "unpaired_electrons_tried_in_either_method": [1], "starts": {"HSE06": 1, "r²SCAN": 10}, "largest_force_ev_per_angstrom": 0.042, "relaxed_positions_of_atoms_that_moved_over_0.15_angstrom": {"O30": [10.02, 8.69, 3.12], "O41": [8.68, 7.06, 0.2], "O63": [0.41, 8.06, 0.89], "O71": [1.06, 6.38, 2.65], "Ti74": [7.72, 5.3, 0.68], "Ti77": [10.16, 6.43, 10.12], "Ti89": [1.15, 5.91, 4.49], "Ti109": [9.68, 6.96, 2.17]}}, {"charge": "+2", "unpaired_electrons": 0, "carriers": "on or beside the defect", "formation_energy_in_r2scan_ev": -7.86, "correction_included_in_hse06_ev": 0.65, "bonds_of_the_added_Ti": "O at 2.00, O at 2.05, O at 2.10, O at 2.11, O at 2.12, O at 2.15, O at 2.15 Å", "Ti_atoms_that_moved_over_1.2_angstrom_and_may_have_moved_the_defect": 1, "other_minima": [{"uncorrected_energy_over_this_in_hse06_ev": -0.44, "unpaired_electrons": 2, "carriers": "some trapped elsewhere in the film"}], "unpaired_electrons_tried_in_either_method": [0, 2], "starts": {"HSE06": 2, "r²SCAN": 12}, "largest_force_ev_per_angstrom": 0.021, "relaxed_positions_of_atoms_that_moved_over_0.15_angstrom": {"O30": [9.96, 8.68, 3.11], "O41": [8.63, 7.09, 0.25], "O49": [9.64, 5.13, 1.22], "O63": [0.41, 8.12, 0.85], "O71": [1.05, 6.4, 2.64], "Ti74": [7.72, 5.31, 0.72], "Ti89": [1.09, 5.93, 4.49], "Ti109": [9.71, 7.0, 2.06]}}, {"charge": "+1", "unpaired_electrons": 3, "carriers": "some trapped elsewhere in the film", "lowest_of_the_charges_tried_at_fermi_levels": "above 3.34 eV and below 3.45 eV", "formation_energy_in_r2scan_ev": -4.96, "correction_included_in_hse06_ev": 0.44, "bonds_of_the_added_Ti": "O at 2.01, O at 2.03, O at 2.05, O at 2.06, O at 2.11, O at 2.16, O at 2.22 Å", "Ti_atoms_that_moved_over_1.2_angstrom_and_may_have_moved_the_defect": 1, "atoms_with_most_spin": [{"atom": "Ti82", "spin": 0.88, "from_the_added_atom_angstrom": 6.3, "bonds": "O at 2.03, O at 2.04, O at 2.06, O at 2.08, O at 2.13, O at 2.14 Å"}, {"atom": "Ti102", "spin": 0.83, "from_the_added_atom_angstrom": 6.2, "bonds": "O at 1.92, O at 2.00, O at 2.07, O at 2.14, O at 2.15, O at 2.17, O at 2.39 Å"}, {"atom": "Ti109", "spin": 0.74}], "other_minima": [{"uncorrected_energy_over_this_in_hse06_ev": 0.66, "unpaired_electrons": 3}], "unpaired_electrons_tried_in_either_method": [1, 3], "starts": {"HSE06": 2, "r²SCAN": 15}, "largest_force_ev_per_angstrom": 0.012, "relaxed_positions_of_atoms_that_moved_over_0.15_angstrom": {"O24": [9.68, 9.79, 8.41], "O30": [10.02, 8.7, 3.13], "O41": [8.69, 7.08, 0.19], "O52": [2.69, 4.98, 4.53], "O61": [7.76, 7.49, 7.96], "O63": [0.41, 8.1, 0.91], "O71": [1.03, 6.37, 2.66], "Ti73": [6.68, 4.89, 8.0], "Ti74": [7.71, 5.31, 0.69], "Ti77": [10.16, 6.45, 10.13], "Ti84": [7.73, 5.83, 4.34], "Ti89": [1.09, 5.87, 4.5], "Ti102": [1.31, 3.55, 6.87], "Ti109": [9.67, 6.97, 2.18]}}, {"charge": "0", "unpaired_electrons": 2, "carriers": "some trapped elsewhere in the film", "lowest_of_the_charges_tried_at_fermi_levels": "above 3.45 eV", "formation_energy_in_r2scan_ev": -2.2, "bonds_of_the_added_Ti": "O at 2.02, O at 2.06, O at 2.07, O at 2.08, O at 2.12, O at 2.15, O at 2.18 Å", "Ti_atoms_that_moved_over_1.2_angstrom_and_may_have_moved_the_defect": 1, "atoms_with_most_spin": [{"atom": "Ti82", "spin": 0.87, "from_the_added_atom_angstrom": 6.3, "bonds": "O at 2.04, O at 2.04, O at 2.05, O at 2.06, O at 2.13, O at 2.14 Å"}, {"atom": "Ti102", "spin": 0.83, "from_the_added_atom_angstrom": 6.2, "bonds": "O at 1.92, O at 2.00, O at 2.06, O at 2.14, O at 2.15, O at 2.17, O at 2.44 Å"}, {"atom": "Ti109", "spin": 0.74}, {"atom": "Ti77", "spin": -0.72, "from_the_added_atom_angstrom": 2.7, "bonds": "O at 1.93, O at 1.93, O at 1.96, O at 2.00, O at 2.13, O at 2.13 Å"}], "trapped_pairs": [{"what": "a pair of electrons", "mainly_on": [{"atom": "Ti77", "share": 0.66, "from_the_added_atom_angstrom": 2.7, "bonds": "O at 1.93, O at 1.93, O at 1.96, O at 2.00, O at 2.13, O at 2.13 Å"}]}], "other_minima": [{"uncorrected_energy_over_this_in_hse06_ev": 0.14, "unpaired_electrons": 4}, {"uncorrected_energy_over_this_in_hse06_ev": 1.44, "unpaired_electrons": 0}], "unpaired_electrons_tried_in_either_method": [0, 2, 4], "starts": {"HSE06": 6, "r²SCAN": 25}, "largest_force_ev_per_angstrom": 0.019, "relaxed_positions_of_atoms_that_moved_over_0.15_angstrom": {"O30": [10.02, 8.72, 3.16], "O41": [8.64, 7.1, 0.24], "O49": [9.64, 5.16, 1.25], "O52": [2.68, 4.97, 4.55], "O61": [7.74, 7.44, 7.98], "O63": [0.43, 8.14, 0.94], "O71": [1.03, 6.38, 2.67], "Ti74": [7.72, 5.31, 0.73], "Ti77": [10.15, 6.47, 10.17], "Ti84": [7.73, 5.84, 4.34], "Ti89": [1.08, 5.87, 4.51], "Ti97": [6.32, 7.87, 6.78], "Ti102": [1.33, 3.54, 6.88], "Ti109": [9.67, 7.0, 2.16]}}]}